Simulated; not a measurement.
{"film": "MoSi2", "face": "tetragonal MoSi₂(110)", "precursor": "MoBr4", "co_reactants": ["SiCl4", "H2"], "about": "A calculated cycle of thermal atomic layer deposition (ALD), in growth on one face of the film itself, so it says nothing of nucleation on another material. Its values are calculated, and use a measurement only where they say so. The precursor and the process may never have been tried, and volatility wasn't calculated. * marks an adsorbed species, (g) a gas and (s) a solid. Formulas show which atoms are joined, and no multiple bonds.", "caveat": "In rev-vdW-DF2's tests of this slab with Cl, CO and an adatom, a finer k-mesh than the energies' moved an energy of adsorption by up to 0.005 eV (0.2%), a wider cell (where the site was the same) by 0.007 eV (0.3%), and more held layers by 0.04 eV (2.1%), where the percentages are of those energies' mean size. The film is taken to be this form of the crystal, though it may grow in another, or be amorphous.", "series": ["Thermal ALD on tetragonal MoSi₂(110) with SiCl4 and then H2, in which the metal's precursor changes", "Thermal ALD on tetragonal MoSi₂(110) from MoBr4, in which the co-reactant changes", "Thermal ALD from MoBr4 and SiCl4 and then H2, in which the film or its face changes"], "conditions": "MoBr4 at 10 Pa for 2 s, then SiCl4 at 100 Pa for 10 s, then H2 at 100 Pa for 10 s, each followed by 5 s in vacuum.", "method": {"slab": "The slab was cut from the crystal at rev-vdW-DF2's lattice (a = 3.215, c = 7.867 Å), and is 6.8 Å thick, with its lowest 50% of atoms held and Mo and Si outermost. In rev-vdW-DF2 its surface energy is 8% above that of the lowest face that was tried, (112), at chemical potentials midway between those of the film's equilibria with its two neighbouring solids.", "dft": "Plane-wave PAW DFT in our DFT code. Each adsorbed fragment and each step was calculated alone on a slab about 11 to 14 Å wide. Learned potentials proposed poses and paths, and rev-vdW-DF2 gave the structures and the adsorbates' harmonic vibrations. r²SCAN+rVV10, optB88-vdW and RPBE are single points on those. optB88-vdW is close kin to rev-vdW-DF2, so their agreement shows little. RPBE has no dispersion, and can leave a molecule unbound on those structures, which acts as a false barrier to its landing, so its kinetics means little for bulky precursors.", "network": "The steps were listed by rule: the loss of each ligand, the scissions of small fragments, chosen transfers of H and of ligands, and the ways to volatile products. A step outside that list may be faster. A metal complex or silane that any of our cycles doses is taken only in the pose in which it lands, even where a step makes it on the face. Some have a form that is lower by 0.2 to about 2 eV, so such a step can be far too slow.", "rates": "Harmonic transition-state theory, on the adsorbates' own modes less a saddle's lowest, with those under 50 cm⁻¹ raised to that, and ideal gases with their full entropy. There's no tunnelling, and equivalent paths count once. Diffusion and a molecule's landing in its adsorbed state are assumed to have no barrier. An atom joins or leaves a solid, with no barrier, as a bare adatom. On a flat face a lone one usually lies well above the solid, so the last ligand may leave more easily at a real step or island. A metal atom can also do so with one of the face's O, as at a kink, and in a further run with one halogen. Either can give etching, which may or may not be real. Where DFT's layers of a compound film's own elements, or of Al or Zn, gather into islands, atoms also pass straight between those and the solids, which can speed etching as well as growth, though a step's values are a lone adatom's. Other atoms first have to leave theirs.", "simulation": "Our own mean-field rate equations, with 15 sites a nm² and nothing fitted to measurements, ran from the clean face for up to 100 cycles. Residues can go on building up for thousands, so even a growth that isn't marked as still changing may later fall, or stop. By-products never return, one with a metal, Si or B but no C or H leaves no faster than its vapour pressure in that functional allows (where it isn't also a reactant, and the calculated solids and 100 Pa of O2 can make it up; RPBE's is often many powers of ten above the others', and can give false etching), and the face keeps its structure. In a cycle, residues stay on top and block the face, and a solid that their chemical potentials favour is only noted. The precursor was also run by itself, on the steps that all its cycles on this face share, and once more with its metal's carbides, nitrides, oxides and phosphides free to grow and one atomic layer of the film within reach. Any carbon of its own can also become graphite, with no barrier, in a third such run, and in no other. In those three its own O, and its N except on a nitride, are crowded as its other fragments are. No other solid has a surface of its own, so the model can miss the growth of an oxide that ends a real window. The cycles ended sooner only where they repeated exactly, or were very slow to integrate. Any others are marked as still changing if their deposit varied by over 5% plus 0.005 atoms a nm² in the last 30, unless they swing. A swing's mean can depend on the time steps. The metal and each calculated compound of the film's two elements can grow, with no barrier to nucleation or to mixing, though a bare metal atom reaches a compound only through its pure solid, and one atomic layer of the earlier film can react in each cycle, or in the whole of a reactant's run by itself. Many windows rest on that depth. Si or B that nothing takes up stays adsorbed, so its dose limits itself by assumption. Bare foreign adatoms that are under 1e-20 a site name no solid, unless the face also holds islands of them, or bare carbon chains.", "crowding": "A fragment's binding weakens as in DFT's layers of it, or of one with the same two or more atoms other than H, and steeply beyond the densest, which a small cell can make too sharp for a large ligand. Any other, and NH3, is raised by the layer's spreading pressure times its van der Waals footprint, and if it's volatile by at most its binding. Any attraction in DFT's layers is left out, unless single atoms gather into islands. A gas with a calculated vapour pressure counts as volatile above 1e-4 Pa, a sharp switch that can itself start or stop the growth. Only this cycle's own layers lend their curves, so another cycle on this face may crowd the same fragment differently. A molecule that may lie on top of the layer takes almost no room, so one that evaporates slowly can pile up past a layer. A metal complex's saddle is raised as its reactants are, and any other by the mean of its two sides. There are no hydrogen bonds between unlike species, so NH3 and H2O are hindered too much. In 5678 of our rev-vdW-DF2 calculations of a fragment or a saddle in a layer of another, made after this rule was chosen, the mean rise was 0.52 eV, and 0.80 eV by this rule, whose mean error was 0.50 eV (77% of the rises' mean size). 40% of those layers were of O, CO, Cl or F, and 75% on pure metals. A full layer can jam, since a step's products need their whole size in it, which can give a false lack of growth. Growth can be very sensitive to those sizes: making one residue 7% smaller cut one cycle's a hundredfold, and giving fragments that differ only in H their own sizes, in place of one, moved some onsets by over 200 K, in several functionals alike. The model also assumes that H crowds only H, that bare metal atoms crowd only each other, that a co-reactant's own O, N, halogen, Si, B, Al or Zn species crowd only each other (but for O beside a halide or oxide precursor), and that all the rest crowd each other. In DFT's layers those groups do crowd each other. The assumption stands in for a real layer's defects and for reactions on top of it, so the groups' amounts can add up to more than a real face holds. One further run has a single group."}, "checks_against_measurements": ["This model missed our pass mark against published processes (70% of each outcome right, and temperatures within 50 K, better than guessing their median and 75% in order). So did an earlier version, whose cases guided its changes. It ran at its own doses, on flat faces, and is fitted to no case, but wasn't built blind to any. Growth counted, self-limited or not, at any temperature that the paper tried, unless one foreign solid stayed favoured. The figures are rev-vdW-DF2's. Its new cases are too few for a pass. Of 6 processes that grew the metal, it grew it in 3, but all of those are just old cases with one more dose. In 6 that grew an oxide or a nitride, it grew no metal, but nothing else either. For 7 precursors, its temperatures of decomposition were a mean 219 K from the published ones (42% of the absolute temperature; +162 K with its sign), or 120 K (23%; +40 K) if their carbon can become graphite, against 85 K for guessing their median. Many of the published ones are only upper bounds, and one is disputed. On the old cases, which are no test of the changes, it grew the metal in 19 of the 24 that did (RPBE in 4, and rev-vdW-DF2 in 2 if every adsorbate crowds every other), and wrongly in 3 of the 11 that didn't. It was off by 78 K (16%; +58 K) in 18 lowest reported temperatures of growth, against 47 K for guessing, and by 267 K (50%; +255 K) in 8 of decomposition, or 126 K (24%; +37 K) with graphite, against 86 K. Temperatures outside 50 to 650 °C count as those ends, and without graphite 9 of the 15 precursors didn't decompose below 650 °C. Most of the processes that grew the metal burn the ligands of Ru, Rh or Ir, and none confirms the model's growth from a chloride, or of a silicide or an aluminide.", "The model also missed our pass mark on published processes for Co, Cu, Ni, Pt, W and four nitrides, with no silicide or aluminide among them. They were listed beforehand, but the model was then changed after runs on closely related cycles, and a few weren't calculated. In rev-vdW-DF2 it grew the metal in 13 of 15 that did (7 if every adsorbate crowds every other, and 4 in RPBE), though two of those were only a Cu precursor's own decomposition. The count stayed at 13 until more of nitrogen's steps were added, which made it 14, but that came after these results had been seen, so the gain is no test. It grew the metal in just 2 of 12 more that had been set aside as poorer tests. It grew a conducting nitride in 2 of 10 that did, and only from 450 °C. Of 28 that gave an oxide, another nitride or nothing, it wrongly grew the conductor in 11 (4 with that crowding), and nothing in 14. With O₂ or O₃ as the only co-reactant, all 12 processes of Co, Cu, Ni and W really gave oxides, but it gave the metal in 7. It was off by a mean 122 K (23% of the absolute temperature; +89 K with its sign) in 11 lowest reported temperatures of growth, most of all on the nitrides, against 79 K for guessing their median. In 11 temperatures of decomposition, many only bounds and none on Cu or Ni, it was off by 264 K (51%; +264 K), or 135 K (26%; +84 K) with graphite, against 66 K. Those figures count as 650 °C the 2 that didn't grow below that, and the 7 that didn't decompose (1 with graphite).", "Against the tabulated enthalpies of 26 whole reactions of 12 precursors (halides, carbonyls and RuO₄), for each molecule of precursor, the mean absolute error was 1.57 eV (47% of the mean size) in rev-vdW-DF2, 1.59 (47%) in r²SCAN+rVV10, 1.94 (57%) in optB88-vdW and 1.76 (52%) in RPBE. Every one was too far uphill in every method, so the methods' spread doesn't show this error. VASP repeated three of them in all but RPBE, and was a further 0.05 to 0.36 eV uphill (2% to 13% of the error). In rev-vdW-DF2, 93 differences between them of over 0.3 eV (5.1 on average) were 15% off, and 95% had the right sign. So rev-vdW-DF2 missed our pass mark (0.5 eV and 15%). For 3 that burn two precursors' ligands, the mean absolute error was 5.53 eV (8.9% of the mean size) in rev-vdW-DF2, 4.46 (7.1%) in r²SCAN+rVV10, 5.67 (9.1%) in optB88-vdW and 4.88 (7.8%) in RPBE. So rev-vdW-DF2 missed our pass mark (the same).", "Against 15 barriers of small molecules on Ru, Rh, Ir and NiAl, derived from measurements (three are those of functionals that match molecular beams, one of them RPBE), the mean absolute error was 0.41 eV (46% of the mean size) in rev-vdW-DF2, 0.50 (55%) in r²SCAN+rVV10, 0.35 (39%) in optB88-vdW and 0.16 (18%) in RPBE. On average rev-vdW-DF2 put the 7 from the gas 0.56 eV (77%) too low, the 5 splittings on the surface 0.29 eV (31%) too low and the 3 recombinations 0.28 eV (22%) too high. In rev-vdW-DF2, 29 differences between them of over 0.2 eV (0.87 on average) were 58% off, and 86% had the right sign. So rev-vdW-DF2 missed our pass mark (0.2 eV and 25%, with differences under 50% off and 85% right in sign). RPBE met it. Trends between faces are barely tested. No measured case had a halogen, a precursor or a large ligand, or was on Mo or a silicide.", "Against 9 binding energies of H, O and small molecules on Ru, Rh and Ir, derived from measurements, the mean absolute error was 0.33 eV (29% of the mean size) in rev-vdW-DF2, 0.49 (43%) in r²SCAN+rVV10, 0.33 (29%) in optB88-vdW and 0.29 (25%) in RPBE. In rev-vdW-DF2, all of them were too strong. RPBE's error is mostly that of NH₃ and two alkanes, which it binds too weakly or not at all. In rev-vdW-DF2, 7 differences between them of over 0.2 eV (0.61 on average) were 25% off, and 100% had the right sign. So rev-vdW-DF2 missed our pass mark (0.2 eV and 25%, with differences under 50% off and 85% right in sign). Trends between faces are barely tested. No measured case had a halogen, a precursor or a large ligand, or was on Mo or a compound."], "this_network": {"fragments": 48, "steps": {"with a saddle": 58, "with no saddle on their lowest proposed path": 5, "with an estimated top": 4, "dropped, since a fragment of theirs falls apart by itself": 2}, "layers": 8}, "how_steps_are_given": "Each functional's list is the reaction energy and the barrier (electronic, in eV), and log10 of the rate constant per second at 200, 300 and 400 °C. All are for the bare face, and count from reactants that lie apart, so crowding changes them. A rate is the constant times each reactant's coverage, and a landing's is for one site at its dose's pressure. The bonds and the prefactor are rev-vdW-DF2's, and the prefactor goes with the electronic barrier at 300 °C. The lists of fastest steps rank only scissions, chosen transfers and desorption, and not additions or most other reverse steps, which may be faster.", "cycle": {"simulation": "rev-vdW-DF2's at 300 °C", "outcome": "self-limited growth, off the film's composition", "its last cycle's balance for each Mo atom, to two figures, without traces but with side reactions, which an endless supply of gas can make huge": "MoBr4(g) + 3.6 SiCl4(g) + 2.6 H2(g) → 0.31 Mo3Si(s) + 0.079 Mo(s) + 0.053 SiBr3Cl(g) + 0.39 SiBr2Cl2(g) + 2.8 SiBrCl3(g) + 0.16 HBr(g) + 5.1 HCl(g)", "route": "One closed route along that cycle's net flows, for one unit of Mo3Si. Others run beside it, so its net reaction needn't be the balance.", "net": {"reaction": "3 MoBr4(g) + 13 SiCl4(g) + 8 H2(g) → Mo3Si(s) + 12 SiBrCl3(g) + 16 HCl(g)", "electronic energy, and free energy at 200, 300 and 400 °C with each gas at 1 bar, in eV": {"rev-vdW-DF2": [4.76, 1.5, 0.81, 0.12], "r²SCAN+rVV10": [6.13, 2.87, 2.18, 1.49], "optB88-vdW": [6.18, 2.92, 2.22, 1.53], "RPBE": [5.07, 1.81, 1.12, 0.43]}, "agreement": "The functionals agree on the sign at 300 °C, where they differ by up to 1.41 eV, or 89% of its mean size.", "by_other_methods": {"about": "Enthalpy at 298 K, partly from measurement. The gases and the solid's free atoms are in each method, in Gaussians, with rev-vdW-DF2's vibrations. The atoms condense by their elements' measured enthalpies of sublimation (CRC Handbook, 2000), and a compound forms from its elements in rev-vdW-DF2. It has no spin–orbit coupling, whose lowering of a heavy atom would put deposition further downhill. No rate or simulation uses it. Against the tabulated enthalpies of 12 reductions of gaseous halides and oxides by H₂, the mean absolute error was 0.46 eV (20% of the mean size) in ωB97M-V, 0.55 (23%) in ωB97M(2) and 0.35 (15%) in CCSD(T). So ωB97M-V missed our pass mark (0.5 eV and 15%). On the 26 reactions by which the slabs' methods were checked, the mean absolute error was 0.72 eV (21% of the mean size) in ωB97M-V, 0.85 (25%) in ωB97M(2) and 0.32 (9.4%) in CCSD(T). On the 3 that burn ligands, the mean absolute error was 1.68 eV (2.7% of the mean size) in ωB97M-V, 1.68 (2.7%) in ωB97M(2) and 0.32 (2.1%) in CCSD(T) (on the 1 that gave a value). No scored case had Rh or Ir.", "enthalpy_at_25_°C_eV": {"CCSD(T)": 1.77, "ωB97M-V": 1.67, "ωB97M(2)": 2.64}}}, "doses": [{"dose": "MoBr4", "sum": "3 MoBr4(g) → 3 MoBr4*", "steps": [{"step": "MoBr4(g) → MoBr4*", "times": "3", "rev-vdW-DF2": [-5.46, 0.0, 3.6, 3.6, 3.5], "r²SCAN+rVV10": [-5.47, 0.0, 3.6, 3.6, 3.5], "optB88-vdW": [-5.34, 0.0, 3.6, 3.6, 3.5], "RPBE": [-3.37, 0.0, 3.6, 3.6, 3.5]}]}, {"dose": "SiCl4", "sum": "3 MoBr4* + 13 SiCl4(g) → Mo3Si(s) + 12 SiBrCl3(g) + 16 Cl*", "steps": [{"step": "SiCl4(g) → SiCl4*", "times": "13", "rev-vdW-DF2": [-1.82, 0.0, 4.8, 4.8, 4.7], "r²SCAN+rVV10": [-1.62, 0.0, 4.8, 4.8, 4.7], "optB88-vdW": [-1.85, 0.0, 4.8, 4.8, 4.7], "RPBE": [-0.37, 0.0, 4.8, 4.8, 4.6]}, {"step": "SiCl4* → SiCl3* + Cl*", "times": "13", "rev-vdW-DF2": [-0.46, 0.29, 9.4, 9.9, 10.3], "r²SCAN+rVV10": [-0.47, 0.25, 9.8, 10.3, 10.6], "optB88-vdW": [-0.45, 0.28, 9.5, 10.0, 10.4], "RPBE": [-0.51, 0.25, 9.8, 10.3, 10.6], "bonds_at_the_saddle": "Si–Cl 4.05 Å", "log10_prefactor": 12.5}, {"step": "MoBr4* → MoBr3* + Br*", "times": "3", "rev-vdW-DF2": [0.37, 0.54, 7.3, 8.3, 9.0], "r²SCAN+rVV10": [0.55, 0.55, 8.0, 9.0, 9.7], "optB88-vdW": [0.32, 0.49, 7.9, 8.8, 9.4], "RPBE": [0.2, 0.43, 8.6, 9.3, 9.9], "bonds_at_the_saddle": "Mo–Br 3.72 Å", "log10_prefactor": 13.1}, {"step": "SiCl3* → SiCl2* + Cl*", "rev-vdW-DF2": [-0.19, 0.05, 12.5, 12.6, 12.7], "r²SCAN+rVV10": [-0.36, 0.0, 13.0, 13.0, 13.0], "optB88-vdW": [-0.2, 0.01, 12.9, 12.9, 13.0], "RPBE": [-0.32, 0.0, 13.0, 13.1, 13.1], "bonds_at_the_saddle": "Si–Cl 2.83 Å", "log10_prefactor": 13.0}, {"step": "MoBr3* → MoBr2* + Br*", "times": "3", "note": "Its lowest proposed path only rose, with no saddle, so the barrier is a lower bound for that path.", "rev-vdW-DF2": [0.1, 0.1, 11.7, 11.8, 11.9], "r²SCAN+rVV10": [0.09, 0.09, 12.3, 12.5, 12.7], "optB88-vdW": [0.08, 0.08, 11.7, 11.9, 11.9], "RPBE": [0.04, 0.04, 11.9, 12.0, 12.1], "log10_prefactor": 12.6}, {"step": "MoBr2* → MoBr* + Br*", "times": "3", "rev-vdW-DF2": [0.61, 1.5, 3.5, 4.9], "r²SCAN+rVV10": [0.71, 1.15, 0.8, 3.0, 4.5], "optB88-vdW": [0.54, 1.06, 1.8, 3.7, 5.1], "RPBE": [0.33, 1.07, 1.8, 3.7, 5.1], "bonds_at_the_saddle": "Mo–Br 3.48 Å", "log10_prefactor": 13.1}, {"step": "SiCl2* → SiCl* + Cl*", "rev-vdW-DF2": [-0.3, 0.13, 11.4, 11.7, 11.8], "r²SCAN+rVV10": [-0.27, 0.17, 11.0, 11.3, 11.5], "optB88-vdW": [-0.32, 0.12, 11.5, 11.7, 11.9], "RPBE": [-0.35, 0.15, 11.2, 11.5, 11.7], "bonds_at_the_saddle": "Cl–Si 2.73 Å", "log10_prefactor": 12.8}, {"step": "SiCl* → Cl* + Si*", "rev-vdW-DF2": [-0.42, 0.04, 11.9, 12.0, 12.0], "r²SCAN+rVV10": [-0.35, 0.18, 10.4, 10.7, 11.0], "optB88-vdW": [-0.45, 0.02, 12.1, 12.1, 12.2], "RPBE": [-0.19, 0.29, 9.3, 9.8, 10.2], "bonds_at_the_saddle": "Si–Cl 2.66 Å", "log10_prefactor": 12.3}, {"step": "MoBr* → Mo* + Br*", "times": "3", "rev-vdW-DF2": [0.62, 0.83, 3.9, 5.4, 6.5], "r²SCAN+rVV10": [0.75, 0.9, 3.2, 4.8, 6.0], "optB88-vdW": [0.63, 0.84, 3.8, 5.3, 6.4], "RPBE": [0.83, 1.0, 2.0, 3.9, 5.2], "bonds_at_the_saddle": "Mo–Br 4.88 Å", "log10_prefactor": 12.7}, {"step": "SiCl3* + Br* → SiBrCl3*", "times": "12", "rev-vdW-DF2": [0.45, 0.7, 4.6, 6.0, 6.9], "r²SCAN+rVV10": [0.46, 0.67, 5.0, 6.2, 7.1], "optB88-vdW": [0.43, 0.67, 4.9, 6.2, 7.1], "RPBE": [0.49, 0.7, 4.7, 6.0, 6.9], "bonds_at_the_saddle": "Si–Br 4.03 Å", "log10_prefactor": 12.1}, {"step": "SiBrCl3* → SiBrCl3(g)", "times": "12", "rev-vdW-DF2": [2.06, 2.06, -4.7, -1.1, 1.5], "r²SCAN+rVV10": [1.87, 1.87, -2.7, 0.6, 2.8], "optB88-vdW": [2.08, 2.08, -5.0, -1.3, 1.2], "RPBE": [0.57, 0.57, 11.1, 12.0, 12.6], "log10_prefactor": 17.0}, {"step": "Mo* → Mo(s)", "times": "3", "reaction_energy_eV": {"rev-vdW-DF2": -1.89, "r²SCAN+rVV10": -2.04, "optB88-vdW": -1.8, "RPBE": -1.8}}, {"step": "3 Mo(s) + Si* → Mo3Si(s)", "reaction_energy_eV": {"rev-vdW-DF2": -0.9, "r²SCAN+rVV10": -1.05, "optB88-vdW": -0.75, "RPBE": -0.99}}]}, {"dose": "H2", "sum": "8 H2(g) + 16 Cl* → 16 HCl(g)", "steps": [{"step": "H2(g) → H2*", "times": "8", "rev-vdW-DF2": [-0.61, 0.0, 5.8, 5.7, 5.7], "r²SCAN+rVV10": [-0.69, 0.0, 5.8, 5.7, 5.7], "optB88-vdW": [-0.55, 0.0, 5.8, 5.7, 5.7], "RPBE": [-0.38, 0.0, 5.8, 5.7, 5.7]}, {"step": "H2* → 2 H*", "times": "8", "rev-vdW-DF2": [0.14, 0.29, 10.7, 11.1, 11.4], "r²SCAN+rVV10": [0.21, 0.31, 10.4, 10.9, 11.2], "optB88-vdW": [0.1, 0.32, 10.4, 10.8, 11.2], "RPBE": [0.2, 0.31, 10.5, 10.9, 11.2], "bonds_at_the_saddle": "H–H 1.38 Å", "log10_prefactor": 13.6}, {"step": "Cl* + H* → HCl*", "times": "16", "rev-vdW-DF2": [1.17, 1.21, 0.2, 2.5, 4.1], "r²SCAN+rVV10": [1.17, 1.2, 0.2, 2.5, 4.1], "optB88-vdW": [1.23, 1.27, -0.5, 1.9, 3.6], "RPBE": [1.1, 1.12, 1.0, 3.2, 4.7], "bonds_at_the_saddle": "Cl–H 1.34 Å", "log10_prefactor": 13.1}, {"step": "HCl* → HCl(g)", "times": "16", "rev-vdW-DF2": [0.51, 0.51, 9.6, 10.4, 10.9], "r²SCAN+rVV10": [0.55, 0.55, 9.1, 10.0, 10.6], "optB88-vdW": [0.51, 0.51, 9.5, 10.3, 10.9], "RPBE": [0.04, 0.04, 13.0, 13.1, 13.1], "log10_prefactor": 14.9}]}]}, "competing_reactions": {"fastest_steps_of_each_reactant_and_ligand": {"MoBr4*": [{"step": "MoBr4* → MoBr3* + Br*", "values": "as above"}, {"step": "MoBr4* + Si* → MoBr3* + SiBr*", "rev-vdW-DF2": [0.8, 1.08, 1.8, 3.8, 5.2], "r²SCAN+rVV10": [1.05, 1.11, 1.4, 3.5, 5.0], "optB88-vdW": [0.77, 1.05, 2.1, 4.1, 5.4], "RPBE": [0.62, 1.02, 2.4, 4.3, 5.6], "bonds_at_the_saddle": "Mo–Br 3.72 Å, Br–Si 2.65 Å", "log10_prefactor": 13.3}, {"step": "MoBr4* + SiCl3* → MoBr3* + SiBrCl3*", "rev-vdW-DF2": [0.81, -2.8, -0.2, 1.7], "r²SCAN+rVV10": [1.01, 1.41, -2.4, 0.2, 2.1], "optB88-vdW": [0.75, 1.32, -1.5, 1.0, 2.7], "RPBE": [0.68, 1.29, -1.1, 1.3, 3.0], "bonds_at_the_saddle": "Mo–Br 3.50 Å, Br–Si 3.13 Å", "log10_prefactor": 12.6}, {"step": "MoBr4* → MoBr4(g)", "rev-vdW-DF2": [5.46, 5.46, -38.5, -28.6, -21.7], "r²SCAN+rVV10": [5.47, 5.47, -38.7, -28.8, -21.8], "optB88-vdW": [5.34, 5.34, -37.3, -27.6, -20.8], "RPBE": [3.37, 3.37, -16.3, -10.3, -6.0], "log10_prefactor": 19.4}], "SiCl4*": [{"step": "SiCl4* → SiCl3* + Cl*", "values": "as above"}, {"step": "SiCl4* → SiCl4(g)", "rev-vdW-DF2": [1.82, 1.82, -3.1, 0.2, 2.4], "r²SCAN+rVV10": [1.62, 1.62, -0.9, 1.9, 3.9], "optB88-vdW": [1.85, 1.85, -3.3, -0.1, 2.2], "RPBE": [0.37, 0.37, 12.5, 13.0, 13.1], "log10_prefactor": 16.2}], "H2*": [{"step": "H2* → 2 H*", "values": "as above"}, {"step": "H2* → H2(g)", "rev-vdW-DF2": [0.61, 0.61, 8.6, 9.6, 10.3], "r²SCAN+rVV10": [0.69, 0.69, 7.7, 8.9, 9.7], "optB88-vdW": [0.55, 0.55, 9.3, 10.1, 10.7], "RPBE": [0.38, 0.38, 11.1, 11.6, 12.0], "log10_prefactor": 15.0}, {"step": "H2* + Br* → HBr* + H*", "rev-vdW-DF2": [1.39, 1.39, -1.6, 0.8, 2.5], "r²SCAN+rVV10": [1.48, 1.48, -2.6, 0.0, 1.8], "optB88-vdW": [1.4, 1.4, -1.8, 0.6, 2.4], "RPBE": [1.39, 1.39, -1.7, 0.7, 2.5], "bonds_at_the_saddle": "H–H 1.99 Å, H–Br 1.48 Å", "log10_prefactor": 13.0}]}, "the_precursor_alone": {"about": "One dose and purge of the precursor on the clean face at 400 °C, in rev-vdW-DF2's simulation.", "gases_given_off_less_taken_up_per_nm2": {"MoBr4(g)": -10, "SiBr4(g)": 5.5, "MoBr3(g)": 0.99}, "left_on_each_nm2": {"MoBr4*": 2.3, "SiBr3*": 1.2, "SiBr4*": 0.46, "SiBr2*": 0.075}, "doubt": "For its gases to leave at 400 °C, the model's crowding has to weaken their binding: MoBr3's by at least 2.5 eV. On a real face they may stay, or react in another way.", "one_of_its_routes": "MoBr4(g) → MoBr4*", "steps": [{"step": "MoBr4(g) → MoBr4*", "values": "as above"}]}, "by_thermodynamics": {"about": "Each reactant's most favourable overall reaction by itself or with the film, whatever its rate, among the calculated solids and this network's gases, by rev-vdW-DF2's free energy at 300 °C.", "MoBr4": {"reaction": "8/7 MoSi2(s) + MoBr4(g) → 3/7 Mo5Si3(s) + SiBr4(g)", "electronic energy, and free energy at 200, 300 and 400 °C with each gas at 1 bar, in eV": {"rev-vdW-DF2": [-1.67, -1.53, -1.5, -1.47], "r²SCAN+rVV10": [-1.31, -1.28, -1.25], "optB88-vdW": [-1.63, -1.49, -1.46, -1.43], "RPBE": [-1.31, -1.17, -1.14, -1.11]}}, "SiCl4": "none", "H2": "none"}, "decomposition_in_the_gas": {"method": "Single points in Gaussian bases in our DFT code, on PBE0-D3(BJ) structures, for the single steps that a search with the learned potential OrbMol-v2 found likeliest. Saddles have transition-state theory's rates, and bonds that break without one a ceiling, from rejoining at every collision. The rates are for 10 Pa of the vapour in 100 Pa of N2, and are forward ones alone, so less is lost where the products rejoin. Surfaces, chains and routes of several steps aren't counted, and can be far faster. Against 5 measured rates of silanes' and aluminium alkyls' eliminations at high pressure, the rates were off by a mean factor of 18.1 in ωB97M-V, 19.8 in PBE0-D3(BJ) and 86.0 in r²SCAN-D4. As free-energy barriers, in ωB97M-V, 8 differences between them of over 0.2 eV (0.68 on average) were 29% off, and 100% had the right sign. So ωB97M-V missed our pass mark (tenfold, with differences under 50% off and 85% right in sign). No transition metal's rate was checked, nor the slowing at low pressure. These rates aren't in the simulation.", "MoBr4": {"fastest_at_400_°C": "MoBr4 → MoBr3 + Br", "log10 of a ceiling on the calculated channels' forward rate per second at 200, 300 and 400 °C": {"ωB97M-V": [-12.1, -7.7, -4.7], "PBE0-D3(BJ)": [-14.4, -9.6, -6.3], "r²SCAN-D4": [-16.7, -11.4, -7.8], "ωB97M(2)": [-14.8, -9.8, -6.5], "CCSD(T)": [-13.7, -9.0, -5.8]}}, "SiCl4": {"fastest_at_400_°C": "SiCl4 → SiCl3 + Cl", "log10 of a ceiling on the calculated channels' forward rate per second at 200, 300 and 400 °C": {"ωB97M-V": [-33.7, -25.2, -19.3], "PBE0-D3(BJ)": [-31.8, -23.6, -18.0], "r²SCAN-D4": [-31.6, -23.5, -17.9], "ωB97M(2)": [-33.3, -24.9, -19.1], "CCSD(T)": [-32.7, -24.4, -18.6]}}, "H2": {"fastest_at_400_°C": "H2 → 2 H", "log10 of a ceiling on the calculated channels' forward rate per second at 200, 300 and 400 °C": {"ωB97M-V": [-39.8, -31.6, -25.8], "PBE0-D3(BJ)": [-38.0, -30.1, -24.5], "r²SCAN-D4": [-39.4, -31.3, -25.6], "ωB97M(2)": [-39.8, -31.6, -25.8], "CCSD(T)": [-40.2, -31.9, -26.1]}}}}, "simulated_growth": {"about": "Simulated every 25 °C. Growth is the metal's atoms a nm² in the last cycle, and counts from 0.15. It's unlimited, as in chemical vapour deposition, if it's over 30 or if a dose of the precursor by itself still deposits over a quarter as much after 200 to 1,900 s of it, on the shared steps, which lack any traps or routes that this cycle's add. That deposit may then still be changing, by tenfold or more. What one reactant deposits otherwise is named at about that share, and etching is a net loss of the metal. Such rates assume an endless supply of gas. Self-limited growth needn't be saturated, since the cycle may clear the residues that stop a reactant by itself. A window is where growth is self-limited, the metal's share of the deposit is within 9 at.% of the film's, the precursor doesn't go on depositing with its residues, and no foreign solid is named. One is named only if it's favoured at the end of every dose (in unlimited growth, of the precursor's), among the elements and the incomplete set of compounds, nearly all binary, that were calculated. The face also has to hold over one atom a nm² of each of its foreign elements, even if only in whole ligands, so a solid may be favoured within a window too. Of several, the one that gains most for each of its atoms is named, though another may be more stable. All four functionals put every checked deposition from a halide, a carbonyl or RuO4 too far uphill, by about half of its enthalpy's mean size, so a lack of growth, or etching, may be false even where they agree.", "doubt": "Any metal from the precursor by itself grows at this compound face's rates, though it would soon cover the face, so such growth may be false. MoBr3 leaves as fast as its vapour pressure in the model allows at 400 °C in r²SCAN+rVV10. That rate is an upper bound, and the pressure can be several powers of ten off, so any etching, onset or end of growth there is unsure.", "rev-vdW-DF2": {"outcomes": {"50 to 150 °C": "no growth of MoSi2", "175 to 500 °C": "self-limited growth, off the film's composition", "525 °C": "unlimited growth, off the film's composition", "550 to 575 °C": "etching", "600 to 650 °C": "etching; a dose converts or removes nearly all of the main solid within reach, so the amounts may depend on that assumed depth"}, "°C": [100, 150, 200, 250, 300, 350, 400], "Mo in a cycle": [0, 0.094, 0.29, 0.45, 0.91, 2.2, 2.3], "Si in a cycle": [0.0091, 0.058, 0.097, 0.15, 0.28, 0.0087, 0], "Mo from the precursor alone": [0, 0.013, 0, 0.019, 0.013, 0, 0], "still_changing_in_the_last_cycle": "200 to 250 °C", "earlier_cycles_that_did_grow_where_the_last_doesn't,_if_ten_or_more": {"150 °C": 21}, "at_150_°C_where_the_cycles_give_no_growth": {"left_on_each_nm2": {"Cl*": 4.2, "MoBr4*": 2.7, "MoCl4*": 0.33}, "most_limiting_step": "HCl* → HCl(g), in the dose and purge of H2. Its barrier on the bare face is 0.51 eV. Made ten times faster both ways, it raises the growth a few cycles later from 0.094 to 0.18, the most of 16 tried that pile up no residue. Over the last 20 of 200 more cycles the mean growth is 0.14 with that haste, and 0.079 without."}}, "r²SCAN+rVV10": {"outcomes": {"50 to 200 °C": "no growth of MoSi2", "225 to 550 °C": "self-limited growth, off the film's composition", "575 °C": "no growth of MoSi2; a dose converts or removes nearly all of the main solid within reach, so the amounts may depend on that assumed depth", "600 to 650 °C": "etching; a dose converts or removes nearly all of the main solid within reach, so the amounts may depend on that assumed depth"}, "°C": [100, 150, 200, 250, 300, 350, 400], "Mo in a cycle": [0, 0.025, 0.13, 0.23, 0.4, 0.93, 1.7], "Si in a cycle": [0, 0.051, 0.075, 0.076, 0.13, 0.29, 0.13], "Mo from the precursor alone": [0, 0, 0.0053, 0, 0.0065, 0, 0.014], "still_changing_in_the_last_cycle": "175 to 300 °C", "earlier_cycles_that_did_grow_where_the_last_doesn't,_if_ten_or_more": {"175 °C": 28, "200 °C": 74}, "at_200_°C_where_the_cycles_give_no_growth": {"left_on_each_nm2": {"MoBr4*": 2.5, "MoCl4*": 1.6, "Cl*": 0.98}, "most_limiting_step": "None was confirmed. Making SiCl2* + Br* → SiBrCl2* ten times faster both ways raises the growth a few cycles later from 0.12 to 0.2, the most of 12 tried that pile up no residue, but that gain fades. Over the last 20 of 200 more cycles the mean growth is 0.066 with that haste, and 0.063 without. No other step was followed so long."}}, "optB88-vdW": {"outcomes": {"50 to 175 °C": "no growth of MoSi2", "200 to 475 °C": "self-limited growth, off the film's composition", "500 °C": "unlimited growth, off the film's composition", "525 °C": "etching", "550 to 650 °C": "etching; a dose converts or removes nearly all of the main solid within reach, so the amounts may depend on that assumed depth"}, "°C": [100, 150, 200, 250, 300, 350, 400], "Mo in a cycle": [0.0071, 0.035, 0.2, 0.41, 1.1, 2.3, 2.3], "Si in a cycle": [0, 0.012, 0.066, 0.079, 0.024, 0, 0], "Mo from the precursor alone": [0.0069, 0.0066, 0.012, 0, 0, 0, 0], "still_changing_in_the_last_cycle": "250 °C", "earlier_cycles_that_did_grow_where_the_last_doesn't,_if_ten_or_more": {"125 °C": 11, "150 °C": 12, "175 °C": 12}, "at_175_°C_where_the_cycles_give_no_growth": {"left_on_each_nm2": {"Cl*": 4.3, "MoBr4*": 2.6, "MoCl4*": 0.3}, "most_limiting_step": "HCl* → HCl(g), in the dose and purge of H2. Its barrier on the bare face is 0.51 eV. Made ten times faster both ways, it raises the growth a few cycles later from 0.1 to 0.19, the most of 12 tried that pile up no residue. Over the last 20 of 200 more cycles the mean growth is 0.15 with that haste, and 0.09 without."}}, "RPBE": {"outcomes": {"50 to 225 °C": "no growth of MoSi2", "250 to 375 °C": "self-limited growth, off the film's composition", "400 °C": "unlimited growth, off the film's composition", "425 to 650 °C": "etching; a dose converts or removes nearly all of the main solid within reach, so the amounts may depend on that assumed depth"}, "°C": [100, 150, 200, 250, 300, 350, 400], "Mo in a cycle": [0, 0, 0.061, 0.21, 1.5, 1.9, 0.21], "Si in a cycle": [-0.11, 0, 0.036, 0.079, 0.1, 0.14, 0.049], "Mo from the precursor alone": [0, 0.0053, 0, 0, 0.0063, 0.081, 0.23], "still_changing_in_the_last_cycle": "125 °C", "where_the_film_loses_almost_only_Si,_which_can't_last": "50 to 100 °C", "earlier_cycles_that_did_grow_where_the_last_doesn't,_if_ten_or_more": {"175 °C": 12, "200 °C": 10}, "at_225_°C_where_the_cycles_give_no_growth": {"left_on_each_nm2": {"MoBr4*": 2.1, "Cl*": 0.9, "Br*": 0.059}, "most_limiting_step": "MoBr* → Mo* + Br*, in the dose and purge of MoBr4. Its barrier on the bare face is 1.00 eV. Made ten times faster both ways, it raises the growth a few cycles later from 0.11 to 0.28, the most of 21 tried that pile up no residue. Over the last 20 of 200 more cycles the mean growth is 0.24 with that haste, and 0.11 without. It makes a bare adatom, which real growth may not need."}}, "rev-vdW-DF2, if every adsorbate crowds every other": {"50 to 375 °C": "no growth of MoSi2", "400 to 525 °C": "self-limited growth, off the film's composition", "550 °C": "etching", "575 to 650 °C": "etching; a dose converts or removes nearly all of the main solid within reach, so the amounts may depend on that assumed depth"}, "rev-vdW-DF2, if a metal atom can join or leave the film with one halogen, as at a kink": {"50 to 200 °C": "no growth of MoSi2", "225 to 325 °C": "self-limited growth, off the film's composition", "350 to 475 °C": "self-limited growth, off the film's composition; a dose converts or removes nearly all of the main solid within reach, so the amounts may depend on that assumed depth", "500 °C": "unlimited growth, off the film's composition; a dose converts or removes nearly all of the main solid within reach, so the amounts may depend on that assumed depth", "525 to 650 °C": "unlimited growth, off the film's composition"}}, "one_simulated_cycle": {"about": "Cycle 14 of rev-vdW-DF2's simulation at 300 °C, on each nm². Only the largest amounts are given.", "doses": [{"dose": "MoBr4", "gases_given_off_less_taken_up": {"MoBr4(g)": -0.91}, "left_after_its_purge": {"MoBr4*": 2.5, "Cl*": 0.99, "SiBr3*": 0.37, "SiBr4*": 0.094}, "change_in_solids": {"Mo(s)": 1.6, "Mo3Si(s)": -0.48}}, {"dose": "SiCl4", "gases_given_off_less_taken_up": {"SiCl4(g)": -3.3, "SiBrCl3(g)": 2.6, "SiBr2Cl2(g)": 0.36, "SiBr3Cl(g)": 0.049, "SiBr4(g)": 0.012}, "left_after_its_purge": {"Cl*": 5.6, "MoBr4*": 1.7, "Br*": 0.89}, "change_in_solids": {"Mo(s)": -1.6, "Mo3Si(s)": 0.76}}, {"dose": "H2", "gases_given_off_less_taken_up": {"HCl(g)": 4.6, "H2(g)": -2.4, "HBr(g)": 0.15}, "left_after_its_purge": {"MoBr4*": 1.6, "Br*": 1.1, "Cl*": 0.99}, "change_in_solids": {"Mo(s)": 0.094}}]}, "simulated_window_up_to_400_°C": {"rev-vdW-DF2": "none", "r²SCAN+rVV10": "none", "optB88-vdW": "none", "RPBE": "none", "agreement": "No functional has one.", "rev-vdW-DF2, if every adsorbate crowds every other": "none", "rev-vdW-DF2, if a metal atom can join or leave the film with one halogen, as at a kink": "none", "self-limited growth, without the window's other conditions": {"rev-vdW-DF2": "175 to 400 °C", "r²SCAN+rVV10": "225 to 400 °C", "optB88-vdW": "200 to 400 °C", "RPBE": "250 to 375 °C"}}}